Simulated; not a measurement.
{"formula": "Ta3SbS8", "space_group": "P6_3mc", "property": "plasma frequency and Fermi velocity", "method": {"name": "r²SCAN", "program": "The DFT code and BoltzTraP2 26.3.1", "known_error": "In our tests on 28 metals, its plasma frequencies missed the measured ones by 13% in the median and were mostly too high, most of all in the magnets Fe and FeSn, at 1.7 and 2.6 times the measured."}, "notes": ["BoltzTraP2 interpolated the bands from 240 irreducible k-points. The sums over the Fermi surface are at 300 K, without spin–orbit coupling. The plasma frequency is Drude's, unscreened. All electrons are taken to have one mean free path λ, which isn't calculated. Correlations that make electrons heavier are left out."], "structure": {"cell": {"a": 6.967, "c": 12.857}, "sites": [["Ta", "6c", 0.1634, 0.8366, 0], ["Sb", "2b", "1/3", "2/3", 0.2394], ["S", "2a", 0, 0, 0.1173], ["S", "2b", "1/3", "2/3", 0.8902], ["S", "6c", 0.1629, 0.8371, 0.3942], ["S", "6c", 0.4996, 0.5004, 0.1165]], "relaxed_in": "r²SCAN", "starting_structure": "a calculated one from the Alexandria database"}, "values": {"plasma_frequency_eV": 2.52, "rms_fermi_velocity_1e5_m_per_s": 4.22, "resistivity_times_mean_free_path_1e-16_ohm_m2": 33.1, "lowest_plasma_frequency_eV": 0.69, "highest_plasma_frequency_eV": 3.05, "resistivity_times_mean_free_path_along_best_axis_1e-16_ohm_m2": 22.7, "resistivity_times_mean_free_path_along_worst_axis_1e-16_ohm_m2": 390}, "ground_state": {"method": "r²SCAN", "program": "dft", "energy_above_hull_meV_per_atom": 47, "magnetic_order": "none"}, "notes_on_the_results": {"notes": ["The plasma frequency is 3.05 eV in the ab plane and 0.69 along c, with a root mean square of 2.52. On their own k-mesh, these sums have 0.31 states per eV and atom at the Fermi level.", "The resistivity times λ is 22.7 × 10⁻¹⁶ Ω m² in the ab plane and 390 along c, with a harmonic mean of 33.1."]}, "run_times": {"this_property": ["r²SCAN single point with band energies, 7 runs (24 atoms, 108 k-points): from 9 s (bands at 24 k-points) to 91 s (bands at 320 k-points) on 16 vCPUs, summing to 5.4 min.", "BoltzTraP2, band interpolation and Boltzmann transport, 4 runs (24 atoms, 6 bands): from 3 s (105 irreducible k-points) to 5 s (240 irreducible k-points) on 4 vCPUs (AMD EPYC), summing to 16 s.", "Together these used 88 vCPU-minutes."]}}